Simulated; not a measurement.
{"formula": "CsBiSe2", "space_group": "R3m", "property": "spin–orbit splittings at the band edges", "method": {"name": "r²SCAN with spin–orbit coupling", "program": "dft", "known_error": "In our tests on 11 semiconductors with no atom heavier than tellurium, r²SCAN's split-off energies were typically 5% under the measured ones (in Carrier and Wei, arXiv:cond-mat/0403409), while its gaps are usually too narrow, and its spin splittings have had only one test against measurement (Sakano et al., arXiv:1205.3005)."}, "notes": ["The bands, and so the gap, were made self-consistent with spin–orbit coupling, with no atom moved.", "Coordinates of k are in the reciprocal axes of the conventional cell.", "The remaining notes are on the crystal's structure and ground state.", "Without spin–orbit coupling, the gap in r²SCAN+rVV10 of a compound of Pb, Bi or Po can be far wider than the real one, as it is in PbTe and Bi₂Te₃.", "With spin–orbit coupling a gap in r²SCAN+rVV10 is usually too narrow, so it needn't be nearer the real one than the gap without."], "structure": {"cell": {"a": 4.291, "c": 25.237}, "sites": [["Cs", "3a", 0, 0, 0], ["Bi", "3a", 0, 0, 0.168], ["Se", "3a", 0, 0, 0.566], ["Se", "3a", 0, 0, 0.7698]], "relaxed_in": "r²SCAN+rVV10", "starting_structure": "a calculated one from the Alexandria database"}, "values": {"r²SCAN_gap_without_the_coupling_eV": 1.38, "r²SCAN_gap_with_the_coupling_eV": 0.89, "valence_top_at": "near k = (0.27, 0.36, 1)", "conduction_bottom_at": "zone-boundary point k = (0, 0, 1.5)", "valence_spin_splitting_meV": 63, "conduction_spin_splitting_meV": 0, "conduction_spin_splitting_coefficient_α_eV_Å": 0.05}, "ground_state": {"method": "r²SCAN+rVV10", "program": "dft", "energy_above_hull_meV_per_atom": 8, "magnetic_order": "none"}, "notes_on_the_results": {"notes": ["Without the coupling, neither edge is a threefold level that lies clear of the other bands, so no split-off energy is given.", "Spins at the valence edge: the band's two branches lie 63 meV apart. The edge is a valley away from the k-points at which time reversal makes them meet, so it has no linear coefficient.", "Spins at the conduction edge: the band's two branches lie within 1 meV of each other. Near the zone-boundary point k = (0, 0, 1.5) they part by 2αk, with a linear coefficient α of 0.05 eV Å across [0 0 1] and next to nothing along it. The spins circle round the point at right angles to k, in Rashba's pattern. Their component along any one axis makes up at most 50% of their squared length, with each direction of k weighted by its splitting squared. Rashba's pattern makes up 100% of the spins' squared length, with the same weights.", "The remaining notes are on the crystal's structure and ground state.", "The crystal lies 8 meV per atom above another structure of this formula, one built by analogy with a form of KBiSe₂, in space group R-3m."]}, "run_times": {"this_property": ["r²SCAN single point, 2 runs (4 atoms): 8 s (81 k-points) and 14 s (338 k-points) on 4 vCPUs (Intel Xeon).", "r²SCAN single point with band energies, 4 runs (4 atoms, 81 k-points): from 6 s (bands at 15 k-points) to 13 s (bands at 51 k-points) on 4 vCPUs (Intel Xeon), summing to 39 s.", "r²SCAN+SOC single point with band energies (4 atoms, 81 k-points, with a search for the band edges over many further k-points): 15 s on 16 vCPUs (Intel Xeon).", "Together these used 8.1 vCPU-minutes."]}}